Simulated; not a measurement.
{"series": "Knocking atoms off bare monoclinic HfO₂(-111), then modified (O replaced by S: 4 in the cell, or 3.1 per nm²), along the normal", "what_changes": "the kicked atoms", "about": "These values are gathered from the members' own records, and the series may have further members that aren't given here. A pair of members is compared in the methods that have both. The methods disagree on it if two put it in opposite orders, each by more than any stated margin, and it's otherwise too close to tell if one is within that margin. Signs are counted likewise. A percentage is null where the mean size is within the margin. Agreement between methods doesn't show that they're right.", "quantities": [{"quantity": "the least kick that takes it off, in eV", "methods_and_checks": ["Molecular dynamics in r²SCAN in VASP, on few k-points, with each threshold found to within 3%. Where surfaces are compared, each has one site, chosen for its few bonds to the host, and beside a foreign atom if any is. It needn't be the easiest site. A group's atoms all get the same velocity, and the threshold for a recoil of just one of them could be quite different. A sample was searched again in other functionals. Three thresholds in r²SCAN were checked against electron-beam damage. A threshold's largest part is the energy to free an atom, which was checked by 24 elements' cohesive energies, without zero-point or spin–orbit terms. In r²SCAN those are a mean of 0.36 eV (6%) off, and the differences between elements 0.51 eV (25%), of which 94% have the right sign. The three thresholds meet the marks that were set beforehand, and those differences miss theirs, of 20%. Neither check has a surface of this sort, so it's unchecked."], "members": [{"member": "Hf from atom 98, with 6 bonds to O and S", "note": "HfOS leaves. Its own record lists doubts.", "r²SCAN": 19.5}, {"member": "HfS from atom 98, with 6 bonds to Hf, O and S", "note": "HfS₂ leaves. Its own record lists doubts.", "r²SCAN": 16.8}, {"member": "S from atom 107, with 2 bonds to Hf", "r²SCAN": 7.77}]}, {"quantity": "the frozen removal energy, in eV", "methods_and_checks": ["In VASP, on few k-points. The energy to take the kicked atoms far away with every atom frozen, theirs and the slab's, as single points on the r²SCAN structure. The slab and the free atoms are each neutral, and each the lowest that a few starting spins led to. The other methods start from r²SCAN's electronic states, and only rVV10 has long-range dispersion. Nothing relaxes, so it's more than a desorption energy. It can't be measured."], "members": [{"member": "Hf from atom 98, with 6 bonds to O and S", "note": "Its own record lists doubts.", "r²SCAN": 21.43, "r²SCAN+rVV10": 21.75, "PBEsol": 21.45, "RPBE": 19.26, "HSE06": 21.54}, {"member": "HfS from atom 98, with 6 bonds to Hf, O and S", "note": "Its own record lists doubts.", "r²SCAN": 17.65, "r²SCAN+rVV10": 18.13, "PBEsol": 17.24, "RPBE": 14.95, "HSE06": 17.69}, {"member": "S from atom 107, with 2 bonds to Hf", "r²SCAN": 7.14, "r²SCAN+rVV10": 7.3, "PBEsol": 7.31, "RPBE": 6.5, "HSE06": 7.01}], "agreement": {"margin": 0.1, "all methods": {"on_each_member's_sign": {"agree": 3, "disagree": 0}, "on_each_pair's_order": {"agree": 3, "disagree": 0}}, "r²SCAN+rVV10 against r²SCAN": {"on_each_member's_sign": {"agree": 3, "disagree": 0}, "on_each_pair's_order": {"agree": 3, "disagree": 0}, "mean_difference": 0.32, "mean_absolute_difference_as_percent_of_the_mean_size": 2.1, "mean_absolute_difference_in_changes_between_members_as_percent_of_their_mean_size": 2.2}, "PBEsol against r²SCAN": {"on_each_member's_sign": {"agree": 3, "disagree": 0}, "on_each_pair's_order": {"agree": 3, "disagree": 0}, "mean_difference": -0.0733, "mean_absolute_difference_as_percent_of_the_mean_size": 1.3, "mean_absolute_difference_in_changes_between_members_as_percent_of_their_mean_size": 4.1}, "RPBE against r²SCAN": {"on_each_member's_sign": {"agree": 3, "disagree": 0}, "on_each_pair's_order": {"agree": 3, "disagree": 0}, "mean_difference": -1.84, "mean_absolute_difference_as_percent_of_the_mean_size": 11.9, "mean_absolute_difference_in_changes_between_members_as_percent_of_their_mean_size": 14.4}, "HSE06 against r²SCAN": {"on_each_member's_sign": {"agree": 3, "disagree": 0}, "on_each_pair's_order": {"agree": 3, "disagree": 0}, "mean_difference": 0.00667, "mean_absolute_difference_as_percent_of_the_mean_size": 0.6, "mean_absolute_difference_in_changes_between_members_as_percent_of_their_mean_size": 1.7}}}]}